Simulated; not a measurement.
{"formula": "EuAuSb", "space_group": "P6_3/mmc", "property": "a calculation that gave no result", "of": "relaxed structure and ground state", "method": {"name": "vdW-DF2", "program": "VASP 6.6.1", "in_general": "The crystal is relaxed with density functional theory in VASP, a plane-wave PAW code, using vdW-DF2, a nonlocal van der Waals functional, with spin. DFT starts from a learned potential's guess (PET-MAD or PET-OMat) where that lies near the starting structure, and from the starting structure too where the guess goes far. A few collinear magnetic orders are tried wherever a moment survives, and the relaxation keeps the starting symmetry unless such an order lowers it. All this is at 0 K, for perfectly ordered crystals, without zero-point energy, spin–orbit coupling or a Hubbard U. VASP gives the energies, forces and stresses, and our own optimiser moves the atoms and the cell, with the stress corrected for the finite cutoff."}, "notes": ["Its times may leave out other runs that it had begun."], "structure": {"relaxed_in": null, "starting_structure": "a measured one from the Crystallography Open Database", "before_relaxation": {"space_group": "P6_3/mmc", "cell": {"a": 4.669, "c": 8.486}, "sites": [["Eu", "2a", 0, 0, 0], ["Au", "2c", "1/3", "2/3", 0.25], ["Sb", "2d", "1/3", "2/3", 0.75]]}}, "notes_on_the_results": {"notes": ["The electrons did not reach self-consistency."]}, "run_times": {"this_calculation": ["VASP, vdW-DF2 single point, 12 runs (spin-polarised): from 2.1 min (6 atoms, 48 k-points, light settings) to 15 min (12 atoms, 96 k-points, light settings) on 16 vCPUs, summing to 94 min.", "The learned potential PET-OMat, finite-difference Hessian to precondition DFT's relaxation, 4 runs: from 10 s to 12 s (both of those: 6 atoms) on 4 vCPUs (AMD EPYC), summing to 44 s.", "VASP, vdW-DF2 relaxation, 4 runs (spin-polarised): from 9.0 min (6 atoms, 144 k-points, 6 steps) to 26 min (6 atoms, 384 k-points, 3 steps) on 16 vCPUs, summing to 69 min.", "VASP, vdW-DF2 single point with band energies, with its SCF unconverged, 2 runs (6 atoms, 384 k-points, spin-polarised): 18 to 42 min each on 16 vCPUs (AMD EPYC).", "VASP, check of an input that wasn't run, unfinished: 2 s on 16 vCPUs (AMD EPYC).", "Together these used 59 vCPU-hours."]}}